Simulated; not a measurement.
{"formula": "EuIr2P2", "space_group": "P3_221", "property": "magnetic ordering temperature, exchange couplings and magnons", "method": {"name": "r²SCAN+U (U = 5.4 eV on Eu) linear response, with a classical Monte Carlo", "program": "The DFT code and UppASD 6.0.2", "known_error": "It gave 0.5 to 2.9 times the measured one, and came within a quarter for none."}, "notes": ["These values belong to the calculated collinear order, which may well not be the real one, and another order would have others.", "The spins are turned slightly, with all the electrons free to relax, and the energy is mapped on E = −Σ J e·e over pairs of unit vectors, so a positive J favours parallel spins.", "The model leaves out anisotropy, which can hold a collinear order against a small gain.", "The Curie–Weiss temperature is much rougher than an ordering temperature, and can have the wrong sign where couplings compete.", "A coupling's neighbours are the number of such pairs that an atom of its first site has, on average.", "With the same couplings, quantum spins S would have mean-field and Curie–Weiss temperatures (S + 1)/S times as large as these classical ones.", "The model leaves out the spins' dipolar energy, which matters where they order at a few kelvin.", "With a U the couplings and magnons may still be too strong. Classical spins order too low, which can hide that in the temperature.", "The values leave out spin–orbit coupling.", "The remaining notes are on the crystal's structure and ground state.", "r²SCAN can make the volume of a compound of divalent Eu 5% too small.", "r²SCAN puts europium's filled 4f states too high, so the real gap may be much wider than r²SCAN's.", "The ground state's band edges weren't searched for again with spin–orbit coupling, so its gap with that may be too wide. The ground state's two gaps alone don't show whether spin–orbit coupling has inverted the bands.", "With spin–orbit coupling a gap in r²SCAN is usually too narrow, unless the bands are inverted, so it needn't be nearer the real one than the gap without.", "r²SCAN can choose the wrong magnetic order, or give one to a crystal that really has none."], "caution": "Some of these results are doubtful; see the notes after them.", "structure": {"cell": {"a": 6.679, "c": 7.08}, "sites": [["Eu", "3a", 0.3964, 0, "2/3"], ["Ir", "3a", 0.8687, 0, "2/3"], ["Ir", "3b", 0.4882, 0, "1/6"], ["P", "6c", 0.1194, 0.7797, 0.0433]], "relaxed_in": "r²SCAN", "starting_structure": "a calculated one from the Materials Project"}, "values": {"neel_temperature_K": null, "mean_field_temperature_K": null, "curie_weiss_temperature_K": -4.6, "model_keeps_the_order": false, "magnon_bandwidth_meV": null, "mean_spins_with_what_they_induce_μB": {"Eu": 7.0}, "chief_couplings": [{"pair": "Eu–Eu", "distance_Å": 4.26, "neighbours": 4, "spins": "33% opposed", "J_meV": 0.14}, {"pair": "Eu–Eu", "distance_Å": 5.16, "neighbours": 2, "spins": "opposed", "J_meV": -0.14}, {"pair": "Eu–Eu", "distance_Å": 5.9, "neighbours": 4, "spins": "67% opposed", "J_meV": -0.17}, {"pair": "Eu–Eu", "distance_Å": 6.58, "neighbours": 2, "spins": "parallel", "J_meV": 0.21}, {"pair": "Eu–Eu", "distance_Å": 6.68, "neighbours": 4, "spins": "67% opposed", "J_meV": -0.2}, {"pair": "Eu–Eu", "distance_Å": 6.68, "neighbours": 2, "spins": "67% opposed", "J_meV": 0.1}, {"pair": "Eu–Eu", "distance_Å": 8.44, "neighbours": 4, "spins": "33% opposed", "J_meV": -0.15}, {"pair": "Eu–Eu", "distance_Å": 8.44, "neighbours": 2, "spins": "67% opposed", "J_meV": 0.02}]}, "measured": ["The measured magnetic order is antiferromagnetic, by magnetisation and heat capacity, on polycrystals and single crystals, at low temperature (Franco and Geibel, Physical Review B, 2021).", "The measured Néel temperature is 5 K, by magnetisation and heat capacity, on polycrystals and single crystals (Franco and Geibel, Physical Review B, 2021).", "A real order can be non-collinear, or repeat over a longer distance than any of the few arrangements that are calculated."], "ground_state": {"method": "r²SCAN", "program": "dft", "energy_above_hull_meV_per_atom": 0, "magnetic_order": "antiferromagnetic", "kind_of_order_is_decided_in_this_method": null}, "notes_on_the_results": {"notes": ["Europium's couplings are weak, so they can be sensitive to the PAW data, to the U, and to the orbitals on which that acts, which here are orthogonalised pseudo-atomic ones.", "In this calculation it is an insulator, with a gap of 0.53 eV. That is judged on a k-mesh, between whose points so narrow a gap may close.", "All of one atom's couplings add up to: Eu +1.28 meV. In such a sum each counts as positive where it favours this order. The model fades them out between 7 and 14 Å, and each sum is of the faded ones, though the chief couplings are given whole. In the model, parallel spins lie 1.2 meV per spin above this order, with the structure held.", "Cooled in UppASD, the model ends in a spiral or canted state, 0.15 meV per spin below this order. That gain is 19.3% of the cooled state's energy. In that state the Eu–Eu pairs at 6.68 Å that are parallel in this order have a mean cosine of −0.50, and the Eu–Eu pairs at 8.44 Å that are opposed in this order have a mean cosine of +0.75.", "In a classical Monte Carlo (UppASD) the cooled state orders at 3.9 K, against 6.1 K in mean field. Since that state isn't the collinear order that was calculated, neither of its temperatures is given as a value. Couplings from small turns may not hold so far from the calculated order, so they suggest only that turning some spins would lower it.", "The response is on a k-mesh of 45 points, with a smearing of 0.05 eV.", "The remaining notes are on the crystal's structure and ground state.", "Whether the kind of order is decided isn't given, since it didn't pass our checks."]}, "run_times": {"this_property": ["r²SCAN+U single point (30 atoms, 36 k-points, spin-polarised, light settings): 31 s on 16 vCPUs (AMD EPYC).", "r²SCAN+U single point with exchange couplings (30 atoms, 45 k-points, spin-polarised): 7.8 min on 60 vCPUs (Intel Xeon).", "UppASD, classical Heisenberg Monte Carlo temperature scan with the model's ground state (6 spins and 372 couplings per cell, supercells of some thousands of spins): 3.6 min on 2 vCPUs (AMD EPYC).", "Together these used 8.1 vCPU-hours."]}}